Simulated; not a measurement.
{"fragment": "Al(iPr-amd)(C2H5)2", "formula": "AlC12H27N2", "abbreviations": {"iPr-amd": "N,N'-diisopropylacetamidinate, C8H17N2"}, "face": "θ-CuAl₂(001)", "about": "Part of a network of reactions for the thermal atomic layer deposition of CuAl2 on itself. The slab was cut from the crystal at rev-vdW-DF2's lattice (a = 6.044, c = 4.870 Å), and is 7.1 Å thick, with its lowest 55% of atoms held and Al outermost. In rev-vdW-DF2 it had the lowest surface energy of 29 endings of 9 low-index faces that aren't polar, each in its smallest cell, at chemical potentials midway between those of the film's equilibria with its two neighbouring solids. In rev-vdW-DF2's tests of this slab with Cl, CO and an adatom, a finer k-mesh than the energies' moved an energy of adsorption by up to 0.07 eV (5.8%), a wider cell (where the site was the same) by 0.02 eV (1.8%), and more held layers by 0.10 eV (8.0%), where the percentages are of those energies' mean size. The film is taken to be this form of the crystal, though it may grow in another, or be amorphous.", "method": "Plane-wave PAW DFT. rev-vdW-DF2 made the structures and vibrations, from starts that learned potentials proposed, and r²SCAN+rVV10, optB88-vdW and RPBE are single points on those structures. optB88-vdW is close kin to rev-vdW-DF2, so their agreement shows little, and RPBE has no dispersion, so it binds large fragments too weakly. A star marks what is adsorbed. Each fragment is alone in its cell on a clean face, where a film that grows is crowded and rough. Energies are electronic, with no zero-point energy unless they say so. The slab is Al80Cu30, with its lowest 60 atoms held, in a cell of 1.83 nm² by 27.5 Å, with a dipole correction. Its k-mesh is 2×2 shifted for structures and 3×3 for energies, which are extrapolated from a Gaussian smearing of 0.2 eV. Each energy had a search for lower electronic states. rev-vdW-DF2's also tested for a magnet, and the other methods have spin only where it found one. Free molecules and solids were relaxed in rev-vdW-DF2 too, in cells and meshes of their own, and each method has one cutoff for them and the slab. Atoms count as bonded within 1.22 times the sum of their covalent radii plus 0.1 Å, and hollows of different stacking aren't told apart. Wavenumbers are with the slab held still, so by the reduced mass the stretch of a bond to one of its atoms is too low, by up to about half where that atom is much the lighter.", "search": "The learned potential PET-MAD relaxed 112 starts, which were made by docking it at random sites. It then tried 96 changes to the lowest. Another learned potential relaxed 144 more starts. DFT relaxed 4 of the proposed structures.", "known_errors": ["Against 9 binding energies of H, O and small molecules on Ru, Rh and Ir, derived from measurements, the mean absolute error was 0.33 eV (29% of the mean size) in rev-vdW-DF2, 0.49 (43%) in r²SCAN+rVV10, 0.33 (29%) in optB88-vdW and 0.29 (25%) in RPBE. In rev-vdW-DF2, all of them were too strong. RPBE's error is mostly that of NH₃ and two alkanes, which it binds too weakly or not at all. In rev-vdW-DF2, 7 differences between them of over 0.2 eV (0.61 on average) were 25% off, and 100% had the right sign. So rev-vdW-DF2 missed our pass mark (0.2 eV and 25%, with differences under 50% off and 85% right in sign). Trends between faces are barely tested. No measured case had a halogen, a precursor or a large ligand, or was on Mo or a compound.", "In all 26 whole reactions that were checked against tabulated enthalpies (of metal halides, carbonyls and RuO₄), all four methods put the way from the gaseous precursor to the film too far uphill, by a mean 1.6 to 1.9 eV a molecule (47% to 57% of the mean size). Their spread doesn't show this error, and how it's shared among the steps is unknown.", "A random 75 early fragments were searched again, about three times as hard and from another seed. In rev-vdW-DF2 that found a state over 0.1 eV lower (3% of a mean formation energy) in 6 of them, by at most 0.8 eV. The larger ones among them had had about 50 to 65 starts on PET-MAD, where later ones have 112."], "first_starts_that_became_something_else_on_PET-MAD": {"Al(iPr-amd)(C2H5)* + C2H5*": 15}, "adsorption_energy_eV": {"reaction": "Al(iPr-amd)(C2H5)2(g) → Al(iPr-amd)(C2H5)2*", "rev-vdW-DF2": -1.01, "r²SCAN+rVV10": -1.14, "optB88-vdW": -1.19, "RPBE": 1.39, "range": "2.58 eV, 218% of their mean size (0.18 eV without RPBE)", "signs": "differ, but only by RPBE's"}, "formation_energy_eV": {"reaction": "Al(solid) + 12 CH4(g) + 2 NH3(g) → Al(iPr-amd)(C2H5)2* + 13.5 H2(g)", "rev-vdW-DF2": 7.21, "r²SCAN+rVV10": 8.26, "optB88-vdW": 6.67, "RPBE": 11.95, "range": "5.28 eV, 62% of their mean size (1.59 eV without RPBE)", "signs": "agree"}, "desorption": {"about": "Whole, by detailed balance with an ideal gas, assuming that every collision sticks with no barrier, on 15 sites a nm². It may react sooner. The adsorbate's atoms vibrate harmonically on a rigid slab, with imaginary modes and those under 50 cm⁻¹ raised to that, which understates the entropy of what is loosely bound.", "°C": [200, 300, 400], "rev-vdW-DF2_zero_point_change_on_adsorbing_eV": 0.01, "free_energy_of_adsorption_at_10_Pa_eV": {"r²SCAN+rVV10": [0.63, 1.0, 1.37], "optB88-vdW": [0.58, 0.95, 1.32]}, "log10_rate_constant_per_s": {"r²SCAN+rVV10": [10.4, 12.5, 13.9], "optB88-vdW": [9.9, 12.0, 13.5], "range": [0.5, 0.5, 0.4]}, "unbound_at_this_structure_or_too_weakly_bound_for_a_rate_in": ["rev-vdW-DF2", "RPBE"]}, "in_rev-vdW-DF2": {"bonded": "C to 1 Al; N to 1 Al (×2)", "bonds_to_the_slab_Å": {"C20–Al(s)": [2.16], "N21–Al(s)": [2.0], "N32–Al(s)": [2.0]}, "own_bonds_Å": {"Al1–C2": 1.99, "C2–C5": 1.54, "Al1–C9": 2.01, "C9–C12": 1.54, "Al1–C20": 2.53, "C16–C20": 1.52, "Al1–N21": 2.02, "C20–N21": 1.55, "N21–C22": 1.52, "C22–C24": 1.53, "C22–C28": 1.53, "Al1–N32": 1.96, "C20–N32": 1.55, "N32–C33": 1.51, "C33–C35": 1.53, "C33–C39": 1.53}, "bader_charge_e": -1.73, "bader_charges_e": {"Al1": 2.31, "C2": -0.65, "C5": 0.03, "C9": -0.62, "C12": 0.03, "C16": 0.01, "C20": -0.12, "N21": -1.43, "C22": 0.3, "C24": 0.01, "C28": 0.01, "N32": -1.46, "C33": 0.29, "C35": 0.02, "C39": -0.01}, "work_function_eV": {"clean": 4.06, "with_it": 3.67}, "largest_move_of_a_slab_atom_Å": 0.57, "wavenumbers_cm-1": "45 54 68 75 83 91 99 114 131 136 147 150 151 163 184 188 206 215 224 234 238 242 247 261 275 287 306 324 330 348 393 419 437 444 467 496 553 564 575 588 606 617 661 715 738 817 841 878 886 904 905 910 919 923 930 948 950 980 981 1020 1044 1060 1079 1092 1114 1130 1137 1147 1155 1185 1208 1229 1284 1293 1325 1332 1341 1345 1354 1356 1359 1365 1367 1368 1402 1405 1413 1422 1424 1431 1434 1437 1439 1443 1448 1452 1455 1463 1473 2802 2829 2888 2898 2904 2905 2909 2923 2930 2932 2935 2956 2958 2959 2970 2971 2976 2979 2987 2999 3003 3009 3010 3017 3020 3024 3064", "poses_and_their_eV_above_it_on_the_structures_mesh": [["C to 1 Al; N to 1 Al (×2)", 0.0], ["C to 1 Al; N to 1 Al (×2)", 0.03], ["C to 1 Al; N to 1 Al (×2)", 0.06], ["C to 1 Al; N to 1 Al (×2)", 0.22]], "structure_Å": "Al1 0.00 0.00 3.28; C2 -1.40 1.39 3.05; H3 -1.61 1.60 1.98; H4 -2.33 0.94 3.44; C5 -1.16 2.73 3.76; H6 -0.31 3.28 3.31; H7 -0.92 2.59 4.83; H8 -2.03 3.40 3.70; C9 0.32 -0.29 5.24; H10 0.89 0.59 5.58; H11 0.99 -1.14 5.46; C12 -0.94 -0.40 6.12; H13 -1.67 0.40 5.90; H14 -1.46 -1.36 5.98; H15 -0.70 -0.33 7.20; C16 2.28 -2.52 2.81; H17 2.09 -2.41 3.89; H18 2.07 -3.56 2.53; H19 3.35 -2.37 2.63; C20 1.47 -1.57 1.94; N21 1.73 -0.07 2.24; C22 2.78 0.30 3.26; H23 2.60 -0.33 4.15; C24 2.56 1.76 3.67; H25 2.79 2.43 2.83; H26 1.53 1.97 3.99; H27 3.23 2.02 4.51; C28 4.25 0.14 2.88; H29 4.58 0.96 2.23; H30 4.48 -0.80 2.36; H31 4.87 0.19 3.79; N32 -0.07 -1.62 2.17; C33 -0.83 -2.80 2.73; H34 -0.97 -3.54 1.90; C35 -0.27 -3.59 3.92; H36 -1.08 -4.24 4.28; H37 0.57 -4.24 3.66; H38 0.02 -2.94 4.75; C39 -2.22 -2.29 3.12; H40 -2.18 -1.73 4.06; H41 -2.91 -3.14 3.25; H42 -2.65 -1.62 2.35; Al(s) 2.16 -2.13 -0.03; Al(s) 1.88 0.80 0.44; Al(s) -0.66 -1.25 0.30"}, "run_times": ["a search for a fragment's poses with the learned potential PET-MAD (152 atoms): 1,522 s on 16 vCPUs (AMD EPYC).", "relaxations with a learned potential, and not DFT (152 atoms): 39 s on one shared H100.", "rev-vdW-DF2 relaxation of a slab, 5 runs (110 to 152 atoms): 31 to 1,130 s each on 16 vCPUs (AMD EPYC, Intel Xeon).", "rev-vdW-DF2 single point on a slab, with a search for lower electronic states, 3 runs (110 to 152 atoms): 26 to 293 s each on 16 vCPUs (AMD EPYC).", "r²SCAN+rVV10 single point on a slab, with a search for lower electronic states, 2 runs (110 to 152 atoms): 165 to 266 s each on 16 vCPUs (AMD EPYC).", "optB88-vdW single point on a slab, with a search for lower electronic states, 2 runs (110 to 152 atoms): 61 to 436 s each on 16 vCPUs (AMD EPYC, Intel Xeon).", "RPBE single point on a slab, with a search for lower electronic states, 2 runs (110 to 152 atoms): 47 to 76 s each on 16 vCPUs (AMD EPYC).", "rev-vdW-DF2 force constants of an adsorbate by finite differences in the DFT code, 7 runs (152 atoms): 859 to 3,153 s each on 16 vCPUs (AMD EPYC, Intel Xeon)."]}